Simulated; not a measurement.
{"formula": "CaAg2", "space_group": "Fd-3m", "property": "orbital make-up of the electronic states", "method": {"name": "r²SCAN, with Löwdin's projections of the states", "program": "our DFT code", "known_error": "In our tests on 61 crystals, our DFT code and VASP agreed within 0.05 eV on a centre and 1 point on a share nine times in ten, but another choice of orbitals often changes a share by 10 to 60% of itself, and typically moves a centre by 0.1 eV, or by 0.3 for an early metal's d and 0.7 for a metal's p."}, "notes": ["Our DFT code projects the states on free atoms' orbitals, made orthogonal by Löwdin's method, and our own script averages over energy, so counts and shares are approximate.", "A shell's centre is the mean energy of the middle 80% of its filled states, over all its element's atoms, and its marks are the means around their 10% and 90% points. Its count includes its share of the bonds, so a formally empty shell has one too.", "Energies are from the Fermi level, and states are counted down to −12 eV. A shell may have gaps between its marks, so its centre is a mean and needn't be a level. Weight in a distant band can pull a mark far out, and the centre too.", "Densities of states are of both spins, and are converged to about 5%, except beside narrow peaks and in dips. Those at the Fermi level are averaged over about 0.1 eV, so beside a steep edge they take in its tail.", "The empty d shell of Ca is projected on for the shares, and not for the counts.", "The d shell of Ca is wide enough to take in part of the neighbours' states, so its weight at the Fermi level can be too high."], "caution": "Some of these results are doubtful; see the notes after them.", "structure": {"origin_choice": 2, "cell": {"a": 8.096}, "sites": [["Ca", "8a", 0.125, 0.125, 0.125], ["Ag", "16d", 0.5, 0.5, 0.5]], "relaxed_in": "r²SCAN", "starting_structure": "a calculated one from the Open Quantum Materials Database"}, "values": {"filled_shells": {"Ag 4d": {"electrons_per_atom": 9.9, "centre_eV": -4.94, "lower_mark_eV": -5.9, "upper_mark_eV": -3.9}}, "states_at_the_fermi_level_per_eV_per_atom": 0.53, "mean_states_per_eV_per_atom_in_ranges_from_the_fermi_level": {"−1.5 to 0 eV": 0.35, "−0.3 to 0 eV": 0.51, "0 to 0.3 eV": 0.49, "0 to 1.5 eV": 0.56}, "shares_at_the_fermi_level_percent": {"Ca 3d": 41, "Ag 4d": 8, "the rest": 50}, "states_at_the_fermi_level_per_eV_per_atom_of_its_element": {"Ca 3d": 0.65, "Ag 4d": 0.065}}, "ground_state": {"method": "r²SCAN", "program": "our DFT code", "energy_above_hull_meV_per_atom": 34, "magnetic_order": "none"}, "notes_on_the_results": {"notes": ["Within 1.5 eV of the Fermi level the density of states, per eV and atom and averaged over about 0.1 eV, is highest (0.72) at the upper end of that range. Within 1.5 eV of the Fermi level it is lowest (0.26) at the lower end of that range.", "The rest of the states lies in shells that aren't named, such as most elements' outer s, or in no orbital, as between the atoms. At the Fermi level it is so large that the named shells are a poor description. Most metals' empty p shells aren't projected on, so their neighbours' counts and shares take in part of that weight.", "The remaining notes are on the crystal's structure and ground state.", "The crystal lies 34 meV per atom above another structure of this formula, one from the Materials Project in space group Imma."]}, "run_times": {"this_property": ["Our DFT code, r²SCAN single point with density of states, 2 runs (6 atoms, 8×8×8 k-mesh, 14×14×14 k-mesh for the density of states): 34 to 39 s each on 4 vCPUs (Intel Xeon).", "Of these, the runs added for the analysis of the shells (methods run: r²SCAN) used 2.6 vCPU-minutes.", "Of these, the runs added for the analysis of the Fermi level (methods run: r²SCAN) used 2.3 vCPU-minutes.", "A calculation may also rest on runs that weren't added for it."]}}